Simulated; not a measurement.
{"formula": "CaNiRhP2", "space_group": "I4/mmm", "property": "Bader charges", "method": {"name": "r²SCAN, with Bader's analysis of the density", "program": "our DFT code", "known_error": "In our tests on over 100 crystals, our DFT code's and VASP's mean charges of an element differed by 0.01 e in the median, and by about 0.3 e at most, in perchlorates, where our DFT code's match a calculation with all the electrons."}, "notes": ["Sites are numbered by element in the order of the structure's list, and are given only where an element's atoms differ by 0.05 e or more.", "A Bader charge is not an oxidation state: in a salt it's usually smaller, and in an alloy it also counts how the atoms share the space.", "Our own script averages the atoms' charges, and gives any maximum of the density on a bond between two like atoms of a non-metal or metalloid to those atoms.", "Electrons between the atoms, as in an electride, count as an atom's unless the density has a maximum there."], "values": {"mean_charges_e": {"Ca": 1.41, "Ni": -0.08, "Rh": -0.25, "P": -0.54}, "charges_of_unlike_sites_e": {"P1": -0.49, "P2": -0.59}, "mean_basin_volumes_Å3": {"Ca": 12.1, "Ni": 12.2, "Rh": 17.0, "P": 16.9}}, "structure": {"cell": {"a": 4.009, "c": 18.704}, "sites": [["Ca", "4e", 0, 0, 0.1273], ["Ni", "4e", 0, 0, 0.3055], ["Rh", "4c", 0, 0.5, 0], ["P", "4d", 0, 0.5, 0.25], ["P", "4e", 0, 0, 0.4257]], "relaxed_in": "r²SCAN", "starting_structure": "a calculated one, made by putting other elements into a structure from the Materials Project or the Crystallography Open Database and relaxing it with the learned potential PET-OMat"}, "ground_state": {"method": "r²SCAN", "program": "our DFT code", "energy_above_hull_meV_per_atom": 49, "magnetic_order": "none"}, "run_times": {"this_property": ["Our DFT code, r²SCAN single point with Bader charges (10 atoms, 576 k-points): 30 s on 4 vCPUs (Intel Xeon)."]}}